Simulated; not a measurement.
{"formula": "Au2InSbSe4", "space_group": "P1", "property": "Mössbauer parameters", "of": {"nucleus": "121Sb"}, "method": {"name": "r²SCAN+rVV10", "program": "dft", "known_error": "In our tests its isomer shifts missed 16 measured ones by 0.5 mm/s on average, and its quadrupole couplings missed 83 measured ones of various elements, three of them Sb's, by 10% in the median."}, "notes": ["The parameters are for atoms at rest. Velocities are for the γ ray of 37.13 keV. The coupling is eQVzz, for the ground level's tabulated quadrupole moment Q of −543 mb (Stone, IAEA, INDC(NDS)-0833, 2021).", "The isomer shift is against InSb, from the density at the nucleus by a straight line that is fitted to the measured shifts of 16 sites. In our tests that line put InSb itself at +0.47 mm/s, and not at zero. How well it ranks similar crystals hasn't been tested.", "Spin–orbit coupling is left out, which can move the gradients at and beside Au, In and Sb. In our tests it moved some heavy elements' by next to nothing, and Bi's in Bi₂Se₃ by over half.", "The remaining notes are on the crystal's structure and ground state.", "Without spin–orbit coupling, a narrow gap in r²SCAN+rVV10 of a compound of Sb, Te, Hg or Tl can be too wide as well as too narrow."], "values": {"sites": {"Sb": {"isomer_shift_mm_per_s": -6.11, "quadrupole_coupling_mm_per_s": 5.32, "Vzz_1e21_V_per_m2": -12.1, "asymmetry": 0.03, "Vzz_axis": "at 48° to its shortest bond (to Se)"}}}, "structure": {"cell": {"a": 5.567, "b": 6.774, "c": 6.872, "alpha": 109.42, "beta": 88.88, "gamma": 111.81}, "sites": [["Au", "1a", 0, 0, 0], ["Au", "1a", 0.0293, 0.4989, 0.5453], ["In", "1a", 0.7557, 0.4682, 0.0128], ["Sb", "1a", 0.5491, 0.9504, 0.2831], ["Se", "1a", 0.0586, 0.7584, 0.3662], ["Se", "1a", 0.4037, 0.2603, 0.2258], ["Se", "1a", 0.5537, 0.7077, 0.8815], ["Se", "1a", 0.9128, 0.2233, 0.7209]], "relaxed_in": "r²SCAN+rVV10", "starting_structure": "a calculated one from the Alexandria database"}, "ground_state": {"method": "r²SCAN+rVV10", "program": "dft", "energy_above_hull_meV_per_atom": 125, "magnetic_order": "none"}, "notes_on_the_results": {"notes": ["By Löwdin's projections, Sb's valence shell holds 1.89 s and 2.51 p electrons, of which the p orbital along the axis of Vzz holds 0.92 electrons, and the two across it 0.79 each on average. These counts move charge from anions to cations, so they compare only between sites with like neighbours, and to about 0.03 electron. In our tests an imbalance of under 0.2 electron followed the gradient poorly. In a few test crystals an s electron was worth about −19 mm/s of shift, and a p electron +1."]}, "run_times": {"this_property": ["r²SCAN+rVV10 single point with electric field gradients (8 atoms, 180 k-points): 16 s on 16 vCPUs (AMD EPYC).", "r²SCAN+rVV10 single point (8 atoms, 180 k-points): 22 s on 16 vCPUs (AMD EPYC).", "Together these used 10 vCPU-minutes."]}}